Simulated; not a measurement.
{"formula": "Na3EuI6", "space_group": "C2", "property": "refractive index and optical absorption", "method": {"name": "r²SCAN+rVV10 by independent particles, moved to HSE06's gap, without excitons, local fields, phonons or spin–orbit coupling", "program": "dft", "known_error": "Our tests don't cover a spectrum that fails its checks."}, "notes": ["The remaining notes are on the crystal's structure and ground state.", "r²SCAN can make the volume of a compound of divalent Eu 5% too small.", "r²SCAN puts europium's filled 4f states too high, so the real gap may be much wider than r²SCAN's.", "r²SCAN+rVV10 can choose the wrong magnetic order, or give one to a crystal that really has none."], "caution": "Some of these results are doubtful; see the notes after them.", "values": {"refractive_index_at_589_nm": null, "onset_of_direct_absorption_at_1_per_μm_eV": null}, "structure": {"cell": {"a": 7.886, "b": 13.632, "c": 7.529, "beta": 110.51}, "sites": [["Na", "2a", 0, 0, 0], ["Na", "2a", 0, 0.3352, 0], ["Na", "2b", 0, 0.8356, 0.5], ["Eu", "2a", 0, 0.6657, 0], ["I", "4c", 0.2472, 0.8303, 0.2494], ["I", "4c", 0.2453, 0.6675, 0.7529], ["I", "4c", 0.2483, 0.5036, 0.2516]], "relaxed_in": "r²SCAN+rVV10", "starting_structure": "a guess, made by putting other elements into another crystal's structure, and relaxing or resizing it with learned potentials"}, "ground_state": {"method": "r²SCAN+rVV10", "program": "dft", "energy_above_hull_meV_per_atom": 45, "magnetic_order": "antiferromagnetic"}, "notes_on_the_results": {"notes": ["The unshifted direct gap is under 0.15 eV. The dipoles grow as one over that gap, and a shift doesn't shrink them, so the absorption near the edge can be far too high. So none of the figures in these notes is given as a value.", "Optical spectrum by independent particles, in the DFT code with r²SCAN+rVV10, without excitons, local fields, phonons or spin–orbit coupling. Every transition is moved up by 0.65 eV, which makes the least direct gap 0.76 eV, as in HSE06. That is also its band gap, to within 0.02 eV.", "The transition across r²SCAN+rVV10's least direct gap is forbidden or nearly so: its Kane energy 2|p|²/m is under 0.01 eV. No transition at that point up to 3.0 eV higher has a mean Kane energy of 1 eV.", "Averaged over polarisations, absorption reaches 1 per μm (10⁴ cm⁻¹) at 0.78 eV, which is 0.03 eV above the band gap of 0.75 eV, and 10 per μm at 0.93 eV. At 589 nm (2.10 eV) it is 4.6 per μm.", "The polarisations' onsets lie close together: their spread, from where one reaches 1 per μm to where all do, is 0.06 eV.", "Up to 8 eV, the mean ε₂, smoothed by 0.1 eV, has peaks of 8.4 at 1.0 eV and 4.0 at 6.3 eV.", "With the ions held, the mean permittivity is 6.16 in the static limit, for a long-wave index of 2.48 and a birefringence of 0.324. At 589 nm the mean refractive index is 1.63 (1.51 at 37° from c, 1.66 at 17° from a and 1.70 along b), with a birefringence of 0.186. That photon's energy lies above the direct gap, so the index there is the real part of a complex one, and can change fast with the wavelength. The mean index rises by 0.1311 from 656 to 486 nm, for an Abbe number of 4.8, which doesn't count, since the crystal absorbs at or near those wavelengths.", "Sunlight (AM1.5G) offers 57.8 mA/cm² above the band gap of 0.75 eV, of which a film 500 nm thick on a mirror, with no reflection at its front, absorbs 53.8. With only the radiative loss of a perfect absorber with that gap, the film's efficiency would be 23.1%.", "The shift exceeds the gap that it corrects, so the strength of the absorption near the edge is uncertain. In a magnet one shift for all transitions is crude, and those within an ion's own shell, which colour many such crystals, are missing. If p, d or f levels of I form a band edge, spin–orbit coupling mixes them, which can brighten a weak or forbidden transition, though not one that parity forbids. r²SCAN+rVV10 misplaces the f levels of Eu, so the transitions from or to them are unreliable."]}, "run_times": {"this_property": ["HSE06 single point with band energies, 3 runs (20 atoms, 12 k-points, spin-polarised): from 94 s (bands at 5 k-points) to 2.1 min (bands at 4 k-points) on 32 vCPUs (Intel Xeon), summing to 5.3 min.", "PBEsol+U single point (20 atoms, 4 k-points, spin-polarised): 2.4 min on 4 vCPUs (AMD EPYC).", "PBEsol+U search for the lowest filling of the orbitals (20 atoms, 4 k-points, spin-polarised, light settings): 9.0 min on 4 vCPUs (Intel Xeon).", "PBEsol+U single point (20 atoms, 4 k-points, spin-polarised): 22 s on 4 vCPUs (Intel Xeon).", "r²SCAN+rVV10 single point with independent-particle optics (20 atoms, 135 k-points, 297 bands, k·p interpolation between the k-points, spin-polarised): 6.6 min on 16 vCPUs (Intel Xeon).", "r²SCAN+rVV10 single point with independent-particle optics (20 atoms, 135 k-points, 1 k-point for the optics, 52 empty bands, spin-polarised): 6.4 min on 16 vCPUs (Intel Xeon).", "Together these used 7.0 vCPU-hours."]}}